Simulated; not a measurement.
{"formula": "KS2O3", "space_group": "Cc", "property": "point defect", "of": {"defect": "O vacancy", "site": ["O", "4a", 0.1162, 0.058, 0.4388]}, "method": {"name": "r²SCAN supercell at one k-point, searched from several starting structures in PBEsol, corrected for its size, and set against HSE06's band edges", "program": "VASP 6.6.1, with our DFT code for the band edges and the permittivity, and pydefect 0.10.1 for the correction", "known_error": "Seven anion vacancies' levels were 0.6 eV from measured ones on average; formation energies were 0.5 eV off for Schottky and Frenkel pairs, nearly all in halides, and a like calculation of neutral oxygen vacancies was 0.8 eV off."}, "notes": ["Only the nearest neighbours are listed, so longer bonds may be left out.", "The remaining notes are on the crystal's structure and ground state.", "The gap in r²SCAN is typically 20 to 30% too narrow, by our tests."], "caution": "Some of these results are doubtful; see the notes after them.", "values": {"stable_charges": null, "transition_levels": null, "formation_energy_with_fermi_level_at_valence_band_top_eV": null, "formation_energy_with_fermi_level_in_mid_gap_eV": null}, "structure": {"cell": {"a": 22.225, "b": 8.005, "c": 10.137, "beta": 102.48}, "sites": [["K", "4a", 0, 0.0725, 0], ["K", "4a", 0.1551, 0.4118, 0.0613], ["K", "4a", 0.2053, 0.1151, 0.6763], ["K", "4a", 0.2918, 0.3453, 0.3906], ["S", "4a", 0.0099, 0.4468, 0.1759], ["S", "4a", 0.0319, 0.3104, 0.3458], ["S", "4a", 0.0551, 0.3165, 0.7326], ["S", "4a", 0.1188, 0.1941, 0.3451], ["S", "4a", 0.2727, 0.1699, 0.0069], ["S", "4a", 0.3639, 0.3707, 0.7187], ["S", "4a", 0.3688, 0.2108, 0.023], ["S", "4a", 0.3783, 0.1429, 0.8372], ["O", "4a", 0.0136, 0.1993, 0.6497], ["O", "4a", 0.0585, 0.3012, 0.877], ["O", "4a", 0.1153, 0.3315, 0.6979], ["O", "4a", 0.1162, 0.058, 0.4388], ["O", "4a", 0.1179, 0.1438, 0.2062], ["O", "4a", 0.1674, 0.3167, 0.3959], ["O", "4a", 0.2405, 0.299, 0.9168], ["O", "4a", 0.2595, 0.0012, 0.9537], ["O", "4a", 0.2656, 0.1891, 0.1463], ["O", "4a", 0.2972, 0.3908, 0.6711], ["O", "4a", 0.3917, 0.5041, 0.8089], ["O", "4a", 0.395, 0.3293, 0.6102]], "relaxed_in": "r²SCAN", "starting_structure": "a measured one from the Crystallography Open Database"}, "ground_state": {"method": "r²SCAN", "program": "our DFT code", "energy_above_hull_meV_per_atom": 39, "magnetic_order": "none"}, "notes_on_the_results": {"notes": ["Charges from +2 to −2 were calculated, in a supercell of 96 atoms whose images lie 11.8 Å apart. There, at one mean-value k-point, away from Γ, VASP relaxed 13 defect structures with PBEsol, and then, with r²SCAN, the best at each charge that the defect held. A relaxation stops, often at its first step in the second functional, once it is predicted to gain under 4 meV more in the first or 8 meV in the second, and that gain is counted. One that runs out of steps may have up to 50 meV left. The size correction (after Kumagai and Oba) uses a static permittivity taken as 5.4 to 6.0 by axis. In our DFT code's perturbation theory with r²SCAN a polar vibration is too near zero in frequency to fix the permittivity, and that vibration is taken as real and very soft. Of three sites it is on the one that is lowest at a charge of 0, by 0.01 and 0.14 eV in PBEsol. Its other charges were started only there, and on another site its levels may differ. Of the twelve sites that O has, only three were calculated.", "The band edges are HSE06's, by our DFT code, 5.1 eV apart. Aligned by the mean electrostatic potential, HSE06's valence-band top lies 0.55 eV below r²SCAN's, and its conduction-band bottom 0.39 eV above r²SCAN's, whose gap is 4.18 eV with the supercell's settings. Unless it is said below, a deep level stays put while those edges move, so its depth changes by that edge's shift.", "The defect's levels aren't settled, since at a charge of −1 a run didn't finish or didn't settle.", "The study goes on without counting those runs of the defect, so none of the numbers below is settled. As the Fermi level rises through the gap, the defect's charge goes from +2 to +1, then 0, then −2. (+2/+1) lies 0.58 eV above the valence-band top and 4.53 eV below the conduction-band bottom. (+1/0) lies 1.03 eV above the valence-band top and 4.08 eV below the conduction-band bottom. (0/−2) lies 3.57 eV above the valence-band top and 1.55 eV below the conduction-band bottom. It takes more than one electron at once (negative U), and there the charge −1 lies 0.11 eV higher.", "At a charge of 0, its nearest S (at first 1.45 Å away) moves about 0.15 Å inwards. At a charge of +1, with one unpaired electron and 72% of the atoms' spin on three S and one O, its nearest S (at first 1.45 Å away) moves about 0.15 Å inwards. At a charge of +2, one S atom nearby moves 1.0 Å away from the site, and then has 2 S at 1.96 to 2.21 Å, while one other S atom moves 0.6 Å. At a charge of −2, one S atom nearby moves 1.0 Å, and then has 1 S at 2.01 Å, while one other S atom moves 0.7 Å.", "Formation energy, not settled: 0.55 eV with the Fermi level in mid-gap (−1.07 eV at the valence-band top and −2.55 eV at the conduction-band bottom), under the conditions of growth that favour the defect most, with a chemical potential, counted from the element at 0 K, of −1.85 eV for O, in equilibrium with elemental S, solid K₂SO₄ from the Materials Project and solid K₂S₂O₇ from the Materials Project. Where the energy is below zero, the defect would form until it had moved the Fermi level. These energies put the crystal 39 meV per atom above its competing phases of other formulas, so it is taken as level with them, which narrows the chemical potentials' range or fixes them.", "At a charge of −2 the defect can capture a hole from the valence-band top, which frees 3.46 eV. Its luminescence isn't settled, since its levels aren't, so these numbers are only for information. The atoms then move, by 15.8 amu^½ Å in mass-weighted distance, and give 1.15 eV to phonons, so the emission peaks at 2.31 eV. Of that relaxation, 0.32 eV is the correction for the cell's size, mostly for the ions' polarisation beyond it. The motion and its forces are only those within the cell. By the forces that set off that motion, the phonons' mean energy is 40 meV, and so the Huang–Rhys factor is 29. That makes the band 0.50 eV wide at half its height in the cold, and 0.63 eV at 300 K. The two states' parabolas cross 1.2 eV up, which is the classical barrier to capture without light. Any error in HSE06's gap passes into these energies. This capture is at the level (−1/−2), 3.46 eV above the valence-band top and 1.65 eV below the conduction-band bottom. That isn't among the levels above, since the state at a charge of −1 misses being stable by 0.11 eV where it comes nearest. In that state, with one unpaired electron and 88% of the atoms' spin on two S, its nearest S (at first 1.45 Å away) moves about 0.15 Å inwards.", "At a charge of −1 at least one starting structure didn't settle, or rearranged the whole cell, and is left out."]}, "run_times": {"this_property": ["Our DFT code, r²SCAN single point (48 atoms, 15 k-points): 39 s on 4 vCPUs (Intel Xeon 6975P-C).", "Our DFT code, HSE06 single point with band energies (48 atoms, 9 k-points, bands at 2 k-points): 4.8 min on 32 vCPUs (Intel Xeon).", "Our DFT code, r²SCAN single point with band energies (48 atoms, 30 k-points, bands at 4 k-points): 99 s on 4 vCPUs (Intel Xeon Platinum 8259CL).", "Our DFT code, r²SCAN DFPT Γ-point phonons, permittivity and Born charges with their ground state (48 atoms, 15 k-points, further k-points of its own for the field's response): 10 s on one H100 GPU.", "pydefect, finite-size charge corrections, 13 runs: 2 to 4 s each on 4 vCPUs, summing to 33 s.", "Its runs, timed or not, include those on the perfect crystal, and any on an element, but not those behind its hull of competing phases."]}}